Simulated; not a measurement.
{"series": "CCO* → CO* + C* on Mo(321)", "what_changes": "the layer that covers the face", "about": "These values are gathered from the members' own records, and the series may have further members that aren't given here. A pair of members is compared in the methods that have both. The methods disagree on it if two put it in opposite orders, each by more than any stated margin, and it's otherwise too close to tell if one is within that margin. Signs are counted likewise. A percentage is null where the mean size is within the margin. Agreement between methods doesn't show that they're right.", "quantities": [{"quantity": "the top above the reactants, in eV", "methods_and_checks": ["Plane-wave PAW DFT. rev-vdW-DF2 made the structures and vibrations, from starts that learned potentials proposed, and r²SCAN+rVV10, optB88-vdW and RPBE are single points on those structures. optB88-vdW is close kin to rev-vdW-DF2, so their agreement shows little. RPBE has no dispersion, so it binds large fragments too weakly, to the slab and to each other. A star marks what is adsorbed. Energies are electronic, with no zero-point energy unless they say so. PET-MAD ran with D3 dispersion. A covered cell keeps its whole layer, and no barrier to getting through that is counted. Against 15 barriers of small molecules on Ru, Rh, Ir and NiAl, derived from measurements (three are those of functionals that match molecular beams, one of them RPBE), the mean absolute error was 0.41 eV (46% of the mean size) in rev-vdW-DF2, 0.50 (55%) in r²SCAN+rVV10, 0.35 (39%) in optB88-vdW and 0.16 (18%) in RPBE. On average rev-vdW-DF2 put the 7 from the gas 0.56 eV (77%) too low, the 5 splittings on the surface 0.29 eV (31%) too low and the 3 recombinations 0.28 eV (22%) too high. In rev-vdW-DF2, 29 differences between them of over 0.2 eV (0.87 on average) were 58% off, and 86% had the right sign. So rev-vdW-DF2 missed our pass mark (0.2 eV and 25%, with differences under 50% off and 85% right in sign). RPBE met it. Trends between faces are barely tested. No measured case had a halogen, a precursor or a large ligand, or was on Mo or a silicide. That check is of clean faces. Among spectators only two values were checked, water's binding among O on Ru and CO's barrier to burning among O on Rh (with 0.44 of a layer, against the measured 0.5), and the mean absolute error was 0.18 eV (20% of the mean size) in rev-vdW-DF2, 0.33 (37%) in r²SCAN+rVV10, 0.18 (21%) in optB88-vdW and 0.27 (30%) in RPBE. These are too few for a pass."], "members": [{"member": "none", "rev-vdW-DF2": 0.85, "r²SCAN+rVV10": 0.98, "optB88-vdW": 0.85, "RPBE": 0.85}, {"member": "O*, 21 in the cell, or 18.9 a nm²", "note": "Its own record lists doubts.", "rev-vdW-DF2": 1.7, "r²SCAN+rVV10": 1.84, "optB88-vdW": 1.69, "RPBE": 1.91}], "agreement": {"margin": 0.05, "all methods but RPBE": {"on_each_member's_sign": {"agree": 2, "disagree": 0}, "on_each_pair's_order": {"agree": 1, "disagree": 0}}, "all methods": {"on_each_member's_sign": {"agree": 2, "disagree": 0}, "on_each_pair's_order": {"agree": 1, "disagree": 0}}, "r²SCAN+rVV10 against rev-vdW-DF2": {"on_each_member's_sign": {"agree": 2, "disagree": 0}, "on_each_pair's_order": {"agree": 1, "disagree": 0}, "mean_difference": 0.135, "mean_absolute_difference_as_percent_of_the_mean_size": 10.6, "mean_absolute_difference_in_changes_between_members_as_percent_of_their_mean_size": 1.2}, "optB88-vdW against rev-vdW-DF2": {"on_each_member's_sign": {"agree": 2, "disagree": 0}, "on_each_pair's_order": {"agree": 1, "disagree": 0}, "mean_difference": -0.005, "mean_absolute_difference_as_percent_of_the_mean_size": 0.4, "mean_absolute_difference_in_changes_between_members_as_percent_of_their_mean_size": 1.2}, "RPBE against rev-vdW-DF2": {"on_each_member's_sign": {"agree": 2, "disagree": 0}, "on_each_pair's_order": {"agree": 1, "disagree": 0}, "mean_difference": 0.105, "mean_absolute_difference_as_percent_of_the_mean_size": 8.2, "mean_absolute_difference_in_changes_between_members_as_percent_of_their_mean_size": 24.7}}}]}